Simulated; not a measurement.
{"material": "amorphous AlN", "defect": "O in place of N", "method": "These results are calculated by density functional theory, in the hybrid HSE06 unless a key names another functional. The film is modelled by 6 periodic cells, with no surface, which were chosen from 12 for a low energy and a wide gap. First the learned potential PET-MAD-S 1.6 quenched them from the melt at about 100 K/ps, with springs to keep hot anions from pairing. r²SCAN then aged each by keeping whichever of over 100 local disturbances lowered it, and r²SCAN+rVV10 relaxed it to zero stress. Plain r²SCAN then relaxed its atoms once more. Each site is a random N atom of a cell. The film only relaxes about the defect, and isn't melted or annealed with it, so an impurity that was there during growth may be bonded otherwise. Our plane-wave PAW DFT code relaxed each charge at fixed volume and spin, first in r²SCAN (500 eV) from distorted starts and from the neighbouring charges' structures, and then in HSE06 (450 eV) from the best of those, at the k-point (¼, ¼, ¼), with Γ too for the band edges. Spin–orbit coupling and zero-point motion are left out. Charged cells have Kumagai and Oba's correction, and vertical levels that of Gake et al., both in our own code, with the film's dielectric constants from perturbation theory in r²SCAN, at Γ in one to three of its cells.", "known_error": "In our tests, mostly on vacancies, H and main-group guests in oxides and nitrides, a site's thermodynamic level in HSE06 moved by 0.05 eV in VASP at the same structures (root mean square), by 0.2 in a cell four times as large, and by 0.2 with 60% more starts, which moved a mean of six sites by 0.1. Most hardly moved, and a few by 1 eV or more. Those starts moved HSE06's vertical levels by 0.4 eV, and formation energies in both HSE06 and r²SCAN by 0.2, apart from two sites in Si₃N₄. Where we compared them, HSE06's gaps of such cells lay from about 1.5 eV under measured ones (SiO₂ and AlN) to about 1 over (Nb₂O₅), so whether a level near an edge is in a real film's gap isn't settled.", "check_against_measurements": "We found no measured level of an identified defect in an amorphous nitride. In HSE06, eleven vertical levels in amorphous oxides were 0.9 eV from measured absorption, photoemission and detrapping energies (root mean square), which misses our bar of 0.6, though an absorption also has the attraction that these leave out. The error in a change was 1.2 eV, against 2.1 for predicting none. HSE06's thermodynamic levels in two silicate glasses failed against redox potentials in melts: under 80% of pairs were in order, and changes were worse than predicting none. A melt compensates each charge and these cells don't, and the errors follow the defect's charge, by about 1 eV for each unit.", "definitions": "A level is the Fermi level at which two relaxed charges are equal in energy, whatever barrier lies between them. A vertical level keeps the atoms of its first charge, and has no attraction between electron and hole. Each method's edges are its own highest filled and lowest empty levels of the same cell with nothing added. They can be tail states, and they and the film's own traps can lie on the miscoordinated atoms that a fast quench leaves. U is the level at which a charge gains an electron less that at which it loses one. It is given only at sites where every carrier is on or beside the defect, so its mean needn't be the difference of the mean levels. A carrier counts as spread if under about half of it lies in a sphere of 15 atoms' volume. So small a cell can't hold a shallow, hydrogen-like state. A state with no unpaired electron is spin-restricted. Each method has its own state of each charge, which is the lowest that it found, except that one with a spread carrier has to be 0.7 eV lower to count, and one with a carrier trapped elsewhere 0.5 eV. Charges that weren't tried can be lower, as the film itself can trap further carriers. A bond is any contact within 0.45 Å of the covalent radii's sum that no third atom bridges at over 80°. Formation energies have the Fermi level at the method's own valence edge, and exchange atoms with O₂ molecules and N₂ molecules. They leave out what the glass itself gained, where undoing the defect shows a gain. An atom's spin or share is that in its Voronoi cell.", "charges_tried": ["+1", "0", "−1"], "site": "5 of 6", "place_angstrom": [10.17, 9.85, 0.72], "bonds_of_the_N_that_was_there_in_r2scan": "Al at 1.90, Al at 1.91, Al at 1.94, Al at 1.97 Å", "the_host_cells_atoms_by_number_of_bonds_in_r2scan": {"Al": {"3": 2, "4": 50, "5": 2}, "N": {"3": 3, "4": 48, "5": 3}}, "structure_before_relaxing_made_from_the_r2scan_host": {"lattice_angstrom": [[10.479, -0.015, 0.032], [-0.015, 10.631, 0.062], [0.032, 0.062, 10.522]], "positions_angstrom": {"Al1": [3.15, 1.69, 5.89], "Al2": [1.75, 6.84, 5.74], "Al3": [10.29, 4.78, 3.6], "Al4": [6.52, 10.63, 10.24], "Al5": [8.08, 7.09, 2.48], "Al6": [2.25, 2.77, 8.8], "Al7": [0.48, 4.71, 6.62], "Al8": [5.97, 8.87, 3.47], "Al9": [9.98, 8.97, 7.02], "Al10": [8.47, 1.55, 9.95], "Al11": [3.83, 9.45, 5.52], "Al12": [2.97, 8.74, 2.9], "Al13": [4.85, 1.46, 7.86], "Al14": [4.55, 6.6, 1.9], "Al15": [8.0, 0.51, 7.07], "Al16": [7.97, 5.59, 5.41], "Al17": [8.32, 9.63, 1.28], "Al18": [0.63, 9.84, 2.33], "Al19": [9.01, 6.24, 8.34], "Al20": [2.17, 10.35, 8.19], "Al21": [5.87, 0.84, 5.16], "Al22": [10.29, 8.22, 10.36], "Al23": [2.81, 4.69, 3.76], "Al24": [1.4, 5.69, 9.27], "Al25": [7.61, 2.98, 6.95], "Al26": [4.69, 9.55, 8.3], "Al27": [9.5, 5.53, 0.59], "Al28": [3.67, 4.59, 6.86], "Al29": [9.61, 3.19, 1.52], "Al30": [6.46, 1.45, 2.33], "Al31": [1.29, 6.65, 1.68], "Al32": [5.45, 3.51, 4.5], "Al33": [6.77, 8.62, 6.18], "Al34": [7.8, 8.93, 8.92], "Al35": [0.27, 1.67, 6.6], "Al36": [8.44, 10.18, 4.32], "Al37": [1.11, 10.14, 5.19], "Al38": [10.3, 7.6, 4.13], "Al39": [8.29, 2.49, 4.54], "Al40": [2.15, 4.25, 1.29], "Al41": [4.29, 5.2, 9.83], "Al42": [3.2, 1.28, 3.08], "Al43": [3.3, 7.14, 7.7], "Al44": [6.4, 7.1, 0.09], "Al45": [0.46, 1.57, 3.57], "Al46": [6.67, 4.56, 1.71], "Al47": [0.76, 0.87, 0.32], "Al48": [4.6, 3.0, 1.59], "Al49": [9.87, 3.48, 9.01], "Al50": [4.78, 6.69, 4.98], "Al51": [6.12, 6.61, 7.74], "Al52": [3.08, 8.1, 10.41], "Al53": [7.17, 4.3, 9.81], "Al54": [3.65, 0.27, 0.32], "N55": [0.52, 8.19, 5.66], "N56": [8.35, 9.56, 6.15], "N57": [5.46, 4.02, 0.19], "N58": [6.38, 1.46, 6.85], "N59": [1.44, 0.96, 2.08], "N60": [7.03, 8.83, 0.12], "N61": [2.55, 4.32, 9.96], "N62": [4.51, 6.86, 0.05], "N63": [4.45, 1.88, 4.63], "N64": [1.21, 5.18, 4.79], "N65": [0.7, 3.12, 7.72], "N66": [4.61, 1.12, 1.71], "N67": [10.1, 2.3, 10.51], "N68": [3.46, 7.63, 5.92], "N69": [1.12, 8.05, 2.85], "N70": [7.52, 0.82, 0.94], "N71": [9.23, 7.23, 1.07], "N72": [8.23, 4.23, 0.87], "N73": [10.2, 10.42, 3.93], "N74": [2.76, 10.07, 4.18], "N75": [8.03, 3.07, 8.78], "N76": [2.99, 3.21, 2.56], "N77": [7.16, 3.85, 5.32], "N78": [7.3, 1.01, 3.95], "N79": [6.04, 3.28, 2.76], "N80": [4.96, 0.36, 9.4], "N81": [1.91, 5.82, 7.39], "N82": [6.17, 8.52, 7.93], "N83": [3.09, 8.7, 8.66], "N84": [1.46, 1.66, 5.15], "N85": [6.47, 6.35, 1.88], "N86": [8.98, 1.88, 6.21], "N87": [9.02, 6.21, 3.88], "N88": [6.53, 6.78, 5.82], "N89": [3.71, 0.08, 6.93], "N90": [3.1, 9.31, 1.16], "N91": [3.58, 2.82, 7.44], "N92": [2.9, 5.79, 2.19], "N93": [2.22, 0.99, 9.6], "N94": [9.24, 5.37, 6.74], "N95": [5.63, 9.62, 5.1], "N96": [1.43, 7.2, 10.4], "N97": [7.24, 6.08, 9.14], "N98": [9.44, 8.08, 8.59], "N99": [7.76, 8.91, 3.01], "N100": [4.2, 4.88, 5.02], "N101": [8.02, 0.14, 8.86], "N102": [0.66, 10.47, 7.12], "N103": [4.56, 7.74, 3.34], "N104": [0.38, 4.84, 1.72], "N105": [4.53, 5.74, 8.02], "N106": [10.12, 5.24, 9.42], "N107": [9.69, 2.97, 3.39], "O108": [10.17, 9.85, 0.72]}}, "gap_in_hse06_ev": 3.39, "gap_in_r2scan_ev": 2.66, "levels": [{"charges": "+1/0", "above_valence_edge_in_hse06_ev": 2.69, "below_conduction_edge_in_hse06_ev": 0.7, "above_valence_edge_in_r2scan_ev": 2.08, "notes_on_hse06": ["Here a carrier lies mainly on the film's atoms beyond the defect's first neighbours at charge 0, in a trap that the film has anyway or that the defect made."]}, {"charges": "0/−1", "above_valence_edge_in_hse06_ev": 2.87, "below_conduction_edge_in_hse06_ev": 0.52, "above_valence_edge_in_r2scan_ev": 2.4, "notes_on_hse06": ["Here a carrier lies mainly on the film's atoms beyond the defect's first neighbours at charge 0 and −1, in a trap that the film has anyway or that the defect made."]}], "states_in_hse06": [{"charge": "+1", "unpaired_electrons": 0, "lowest_of_the_charges_tried_at_fermi_levels": "below 2.69 eV", "formation_energy_in_hse06_ev": -4.34, "formation_energy_in_r2scan_ev": -3.76, "correction_included_in_hse06_ev": 0.19, "bonds_of_the_added_O": "Al at 1.93, Al at 1.95, Al at 2.00, Al at 2.13 Å", "unpaired_electrons_tried_in_either_method": [0], "starts": {"HSE06": 1, "r²SCAN": 7}, "largest_force_ev_per_angstrom": 0.016}, {"charge": "0", "unpaired_electrons": 1, "carriers": "some trapped elsewhere in the film", "lowest_of_the_charges_tried_at_fermi_levels": "above 2.69 eV and below 2.87 eV", "formation_energy_in_hse06_ev": -1.65, "formation_energy_in_r2scan_ev": -1.68, "bonds_of_the_added_O": "Al at 1.94, Al at 1.95, Al at 2.03, Al at 2.11 Å", "atoms_with_most_spin": [{"atom": "Al8", "spin": 0.47, "from_the_added_atom_angstrom": 5.0, "bonds": "N at 1.88, N at 1.89, N at 1.95 Å"}, {"atom": "Al30", "spin": 0.1, "from_the_added_atom_angstrom": 4.7, "bonds": "N at 1.89, N at 1.90, N at 1.98, N at 1.98 Å"}], "other_minima": [{"uncorrected_energy_over_this_in_hse06_ev": 0.86, "unpaired_electrons": 1, "carriers": "on or beside the defect"}, {"uncorrected_energy_over_this_in_hse06_ev": 0.89, "unpaired_electrons": 1}], "unpaired_electrons_tried_in_either_method": [1], "starts": {"HSE06": 4, "r²SCAN": 13}, "largest_force_ev_per_angstrom": 0.015, "relaxed_positions_of_atoms_that_moved_over_0.15_angstrom": {"Al8": [5.93, 9.09, 3.34], "Al18": [0.79, 9.85, 2.34], "Al30": [6.38, 1.31, 2.35], "N90": [2.91, 9.36, 1.16]}}, {"charge": "−1", "unpaired_electrons": 0, "carriers": "some trapped elsewhere in the film", "lowest_of_the_charges_tried_at_fermi_levels": "above 2.87 eV", "formation_energy_in_hse06_ev": 1.22, "formation_energy_in_r2scan_ev": 0.72, "correction_included_in_hse06_ev": 0.28, "bonds_of_the_added_O": "Al at 1.85, Al at 1.86, Al at 1.88 Å", "shortest_new_or_shortened_unbridged_contacts_between_the_films_cations": ["Al8–Al17 at 2.50 Å"], "trapped_pairs": [{"what": "a pair of electrons", "mainly_on": [{"atom": "Al8", "share": 0.3, "from_the_added_atom_angstrom": 5.6, "bonds": "N at 1.84, N at 1.87, Al at 2.50 Å"}, {"atom": "Al17", "share": 0.15, "from_the_added_atom_angstrom": 3.2, "bonds": "N at 1.88, N at 1.91, N at 1.95, Al at 2.50 Å"}]}], "other_minima": [{"uncorrected_energy_over_this_in_hse06_ev": 0.61, "unpaired_electrons": 2}], "unpaired_electrons_tried_in_either_method": [0, 2], "starts": {"HSE06": 2, "r²SCAN": 31}, "largest_force_ev_per_angstrom": 0.024, "relaxed_positions_of_atoms_that_moved_over_0.15_angstrom": {"Al8": [5.65, 9.14, 3.31], "Al17": [7.54, 9.63, 1.74], "Al30": [6.34, 1.36, 2.37], "Al38": [10.01, 7.83, 3.99], "N99": [8.36, 8.74, 3.21], "O108": [10.51, 9.84, 0.58]}}]}